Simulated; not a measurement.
{"formula": "VIrGe", "space_group": "F-43m", "property": "surface energy and band edges", "of": {"face": "(3 1 1)", "terminations": ["half a plane of Ir, with Ge at 0.44 Å beneath it as cut", "half a plane of Ir, with V at 0.44 Å beneath it as cut"]}, "method": {"name": "r²SCAN on a slab, with HSE06 for the band edges that are marked so", "program": "dft", "known_error": "In our tests on ten faces, ionisation energies were on average 0.4 eV off in HSE06 and 0.8 in r²SCAN, and up to 1.1 and 1.7 too low (MgO), and seven faces' affinities 0.3 and 0.4 eV off on average, and up to 0.9 and 1.2; the surface energy is untested."}, "notes": ["The band edges given are the crystal's own.", "The surface stress is rough: in our test on one face of a metal, it went from 0.8 to 1.9 N/m with the mesh and the thickness.", "The cut leaves half of one plane on each side, and a face that ends in a whole plane can have very different values.", "The cut breaks 17.9 V–Ge (2.90 Å), 10.8 Ir–Ge (2.51 Å) and 10.8 V–Ir (2.51 Å) bonds per nm², for the two new faces together.", "The slab's two sides differ, so its energy and stress are their means, and any pair of numbers is in the order of the terminations.", "The slab is bare and stoichiometric. A learned potential (PET-OMat) chose its cut and starting positions, from which r²SCAN relaxed it, with its middle held. A reconstruction may have been missed.", "The values leave out spin–orbit coupling.", "The remaining notes are on the crystal's structure and ground state.", "In an intermetallic compound, boride, carbide or silicide of a transition metal, the gap in r²SCAN can be too wide as well as too narrow."], "caution": "Some of these results are doubtful; see the notes after them.", "structure": {"cell": {"a": 5.797}, "sites": [["V", "4a", 0, 0, 0], ["Ir", "4c", 0.25, 0.25, 0.25], ["Ge", "4b", 0.5, 0.5, 0.5]], "relaxed_in": "r²SCAN", "starting_structure": "a calculated one from the Alexandria database", "slab": {"atoms": 72, "thickness_A": 21.0, "surface_cell": {"a": 7.1, "b": 8.2, "gamma": 73.2}}}, "values": {"mean_surface_energy_J_per_m2": 2.63, "ionisation_energy_eV": [4.7, 4.34], "electron_affinity_eV": [4.15, 3.8], "ionisation_energy_hse06_eV": [5.0, 4.47], "electron_affinity_hse06_eV": [3.75, 3.21], "work_function_eV": [4.25, 3.89], "mean_tensile_surface_stress_averaged_over_directions_N_per_m": 1.7, "outer_atoms_move_out_from_slab_middle_A": [{"Ir": -0.2}, {"Ir": -0.23}]}, "ground_state": {"method": "r²SCAN", "program": "dft", "energy_above_hull_meV_per_atom": 0, "magnetic_order": "none"}, "notes_on_the_results": {"notes": ["The slab has no gap, because its faces have states of their own or charge passes between them. Moments or a larger reconstruction could open a gap and lower the energy.", "The band edges in HSE06 rest on its gap for the crystal, of 1.26 eV. In our tests on eight semiconductors of Ru or Ir, HSE06's gaps were 0.3 eV wider than measured on average, and r²SCAN's were the nearer in six.", "HSE06 was run on a mesh that is coarse for a slab with no gap, so its band edges are less sure.", "Another cut of this face gives 2.61 J/m², as the mean of its two sides."]}, "run_times": {"this_property": ["The learned potential PET-OMat, first guess at the structure, which DFT may not use (3 atoms): 7 s on 4 vCPUs (AMD EPYC).", "The learned potential PET-OMat, screening and relaxations of candidate slabs, 4 runs (at most 128 atoms): from 27 s (1 face) to 2.4 min (7 faces) on 16 vCPUs, summing to 4.3 min.", "r²SCAN single point, 15 runs: from 8 s (3 atoms, 539 k-points) to 73 s (3 atoms, 4,480 k-points) on 4 vCPUs, summing to 8.7 min.", "r²SCAN single point, 18 runs: from 18 s (15 atoms, 196 k-points, cell with vacuum) to 5.0 min (72 atoms, 56 k-points, cell with vacuum) on 16 vCPUs, summing to 26 min.", "r²SCAN relaxation in a fixed cell, 15 runs (cell with vacuum): from 13 s (15 atoms, 36 k-points, 5 steps) to 11 min (72 atoms, 30 k-points, 6 steps) on 16 vCPUs, summing to 25 min.", "HSE06 single point with band energies (3 atoms, 7×7×7 k-mesh, bands at 8 k-points): 11 s on 16 vCPUs (AMD EPYC).", "r²SCAN single point with band energies (3 atoms, 7×7×7 k-mesh, bands at 1 k-point): 4 s on 4 vCPUs (AMD EPYC).", "HSE06 single point, 5 runs (cell with vacuum): from 67 s (15 atoms, 25 k-points) to 9.5 min (54 atoms, 9 k-points) on 16 vCPUs, summing to 18 min.", "Together these used 20 vCPU-hours.", "These runs were for 6 cuts of its faces together."]}}